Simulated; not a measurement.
{"formula": "Ba2SrTeO6", "space_group": "R-3", "property": "point defect", "of": {"defect": "interstitial H"}, "method": {"name": "HSE06 supercell at one k-point, with the atoms held where r²SCAN left them after a search in PBEsol, and corrected for its size", "program": "VASP 6.6.1, with our DFT code for the band gap and the permittivities, and pydefect 0.10.1 for the correction", "known_error": "This sort of defect wasn't checked systematically, but donors' levels deeper than 0.1 eV were 0.3 eV from measured ones on average, and anion vacancies' 0.5 eV."}, "notes": ["Charges from +1 to −1 were calculated, in a supercell of 60 atoms whose images lie 10.4 Å apart. There, at one mean-value k-point, away from Γ, VASP relaxed ten defect structures with PBEsol, and then, with r²SCAN, the best at each charge that the defect held. A relaxation stops, often at its first step in the second functional, once it is predicted to gain under 4 meV more in the first or 8 meV in the second, and that gain is counted. One that runs out of steps may have up to 50 meV left. The size correction (after Kumagai and Oba) uses a static permittivity of 15.0 to 19.5 by axis.", "VASP then ran HSE06 on four of the defect's structures and on the perfect cell, with the atoms held. Those are the states that were stable in r²SCAN or might become so, and the hybrid hasn't tested any other charge. The valence-band top is the perfect cell's highest level, moved by r²SCAN's step from its k-point to the true top, and the gap of 5.3 eV is HSE06's by our DFT code. These values leave out spin–orbit coupling, which hardly changes the ground state's gap.", "Only its likeliest places were calculated, so a lower one may have been missed. Only the nearest neighbours are listed, so longer bonds may be left out.", "The remaining notes are on the crystal's structure and ground state.", "The gap in r²SCAN is typically 20 to 30% too narrow, by our tests."], "caution": "Some of these results are doubtful; see the notes after them.", "values": {"host_band_gap_eV": 5.28, "stable_charges": [1, -1], "transition_levels": [{"charges": "+1/-1", "above_valence_band_eV": 3.87, "below_conduction_band_eV": 1.41}]}, "structure": {"cell": {"a": 6.113, "c": 14.745}, "sites": [["Ba", "6c", 0, 0, 0.2516], ["Sr", "3a", 0, 0, 0], ["Te", "3b", 0, 0, 0.5], ["O", "18f", 0.0399, 0.4721, 0.2422]], "relaxed_in": "r²SCAN", "starting_structure": "a calculated one from the Materials Project"}, "ground_state": {"method": "r²SCAN", "program": "our DFT code", "energy_above_hull_meV_per_atom": 0, "magnetic_order": "none"}, "notes_on_the_results": {"notes": ["As the Fermi level rises through the gap, the defect's charge goes from +1 to −1. (+1/−1) lies 3.87 eV above the valence-band top and 1.41 eV below the conduction-band bottom. It takes more than one electron at once (negative U), and there the charge 0 lies 0.35 eV higher.", "Counting from the valence-band top, the study from r²SCAN's energies, in the same gap, has (+1/−1) at 3.96 eV.", "At a charge of +1, it has 1 O at 0.97 Å. At a charge of −1, it has 1 O at 0.98 Å, and one O atom has moved 1.3 Å towards it.", "In r²SCAN the lowest state at a charge of −1 came from the proton's own structure, and lies 0.33 eV below the best from the other starting structures. From +1 to that state the H stays bonded to O, and one Te–O bond lengthens from 2.11 to 2.74 Å.", "HSE06 often makes so wide a gap too narrow, by a few tenths of an eV or, in the widest, by over 2 eV, so levels may lie further from one edge or both than is given, and one just inside the true gap may be missed."]}, "run_times": {"this_property": ["Our DFT code, r²SCAN single point (10 atoms, 4×4×4 k-mesh): 6 s on 4 vCPUs (AMD EPYC).", "Our DFT code, HSE06 single point with band energies (10 atoms, 3×3×3 k-mesh, bands at 4 k-points): 30 s on 16 vCPUs (AMD EPYC).", "Our DFT code, r²SCAN single point with band energies (10 atoms, 5×5×5 k-mesh, bands at 4 k-points): 7 s on 4 vCPUs (AMD EPYC).", "Our DFT code, r²SCAN DFPT Γ-point phonons, permittivity and Born charges with their ground state (10 atoms, 4×4×4 k-mesh, further k-points of its own for the field's response): 24 s on 16 vCPUs (AMD EPYC).", "pydefect, finite-size charge corrections, 14 runs: 2 to 3 s each on 4 vCPUs, summing to 32 s.", "Its runs, timed or not, include those on the perfect crystal, and the semilocal search for the defect's structures."]}}